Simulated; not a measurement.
{"series": "Wet etching by HCl, with 3 further water molecules: Ge(GeH₃)–GeH₃, with H or OH on the centre", "what_changes": "the number of OH groups on the centre", "about": "These values are gathered from the members' own records, and the series may have further members that aren't given here. A pair of members is compared in the methods that have both. The methods disagree on it if two put it in opposite orders, each by more than any stated margin, and it's otherwise too close to tell if one is within that margin. Signs are counted likewise. A percentage is null where the mean size is within the margin. Agreement between methods doesn't show that they're right.", "quantities": [{"quantity": "the free-energy barrier at 25 °C, in kJ/mol, as the largest rise from the separate reactants, their complex or an intermediate", "methods_and_checks": ["Each cluster is a free molecule, whose name gives the bond that breaks after a dash, or as atoms 1 and 2 of its SMILES, and one step's rate isn't a film's etch rate. The functionals' values are def2-TZVPD single points by PySCF 2.15.1, in SMD water unless another continuum is named, on B3LYP-D4's structures, which a learned potential proposed, and with B3LYP-D4's vibrations. Any CCSD(T) is Psi4 1.11's DLPNO, with MP2's correction to the basis limit and ωB97M-V's solvation. The separate reactants are the cluster alone, and the etchant with its waters, each at 1 mol/L but for water, which is pure. Every method's barrier is along the path whose top is the lowest found by ωB97M-V, though it may start from a minimum beside that path, and every method's highest free energy is on that same path, which needn't be the lowest by the other methods. These calculations missed their check against measurements. ωB97M-V's barriers are 13 kJ/mol (17%) off on average for molecules in water, and order 49 of 53 clearly different pairs rightly, but its differences are about as far off as the measured ones are large. Against films' etch rates it's 27 kJ/mol (30%) off for Si, Ge and their compounds, and 44 (54%) too low for metals' oxides. It orders only 24 of 35 clear pairs of films rightly, and wrongly makes nitride faster than silica in dilute HF, and Ge slower than Si in H₂O₂.", "The etchant's parts start together, and the cost of bringing them together from a dilute bath is left out."], "members": [{"member": "GeH₂(GeH₃)–GeH₃", "note": "Direct. Its zero leaves out the coming together of Cl⁻ and H₃O⁺ from a dilute bath, whose free energy is +22 kJ/mol by ωB97M-V at 1 mol/L, from three waters round each.", "ωB97M-V": 141.7, "PBE0-D3(BJ)": 143.9, "r²SCAN-D4": 143.5, "LC-ωPBE-D3(BJ)": 150.2, "ωB97M-V in C-PCM": 152.2}, {"member": "Ge(GeH₃)(OH)₂–GeH₃", "note": "Direct. Its zero leaves out the coming together of Cl⁻ and H₃O⁺ from a dilute bath, whose free energy is +22 kJ/mol by ωB97M-V at 1 mol/L, from three waters round each.", "ωB97M-V": 129.3, "PBE0-D3(BJ)": 122.7, "r²SCAN-D4": 123.7, "LC-ωPBE-D3(BJ)": 141.3, "ωB97M-V in C-PCM": 136.9}], "agreement": {"margin": 4.0, "all methods": {"on_each_member's_sign": {"agree": 2, "disagree": 0}, "on_each_pair's_order": {"agree": 1, "disagree": 0}}, "PBE0-D3(BJ) against ωB97M-V": {"on_each_member's_sign": {"agree": 2, "disagree": 0}, "on_each_pair's_order": {"agree": 1, "disagree": 0}, "mean_difference": -2.2, "mean_absolute_difference_as_percent_of_the_mean_size": 3.2, "mean_absolute_difference_in_changes_between_members_as_percent_of_their_mean_size": 71.0}, "r²SCAN-D4 against ωB97M-V": {"on_each_member's_sign": {"agree": 2, "disagree": 0}, "on_each_pair's_order": {"agree": 1, "disagree": 0}, "mean_difference": -1.9, "mean_absolute_difference_as_percent_of_the_mean_size": 2.7, "mean_absolute_difference_in_changes_between_members_as_percent_of_their_mean_size": 59.7}, "LC-ωPBE-D3(BJ) against ωB97M-V": {"on_each_member's_sign": {"agree": 2, "disagree": 0}, "on_each_pair's_order": {"agree": 1, "disagree": 0}, "mean_difference": 10.2, "mean_absolute_difference_as_percent_of_the_mean_size": 7.6, "mean_absolute_difference_in_changes_between_members_as_percent_of_their_mean_size": 28.2}, "ωB97M-V in C-PCM against ωB97M-V": {"on_each_member's_sign": {"agree": 2, "disagree": 0}, "on_each_pair's_order": {"agree": 1, "disagree": 0}, "mean_difference": 9.05, "mean_absolute_difference_as_percent_of_the_mean_size": 6.7, "mean_absolute_difference_in_changes_between_members_as_percent_of_their_mean_size": 23.4}}}, {"quantity": "the path's highest free energy above the separate reactants at 25 °C, in kJ/mol", "methods_and_checks": ["Each cluster is a free molecule, whose name gives the bond that breaks after a dash, or as atoms 1 and 2 of its SMILES, and one step's rate isn't a film's etch rate. The functionals' values are def2-TZVPD single points by PySCF 2.15.1, in SMD water unless another continuum is named, on B3LYP-D4's structures, which a learned potential proposed, and with B3LYP-D4's vibrations. Any CCSD(T) is Psi4 1.11's DLPNO, with MP2's correction to the basis limit and ωB97M-V's solvation. The separate reactants are the cluster alone, and the etchant with its waters, each at 1 mol/L but for water, which is pure. Every method's barrier is along the path whose top is the lowest found by ωB97M-V, though it may start from a minimum beside that path, and every method's highest free energy is on that same path, which needn't be the lowest by the other methods. These calculations missed their check against measurements. ωB97M-V's barriers are 13 kJ/mol (17%) off on average for molecules in water, and order 49 of 53 clearly different pairs rightly, but its differences are about as far off as the measured ones are large. Against films' etch rates it's 27 kJ/mol (30%) off for Si, Ge and their compounds, and 44 (54%) too low for metals' oxides. It orders only 24 of 35 clear pairs of films rightly, and wrongly makes nitride faster than silica in dilute HF, and Ge slower than Si in H₂O₂.", "The etchant's parts start together, and the cost of bringing them together from a dilute bath is left out."], "members": [{"member": "GeH₂(GeH₃)–GeH₃", "ωB97M-V": 141.7, "PBE0-D3(BJ)": 143.9, "r²SCAN-D4": 143.5, "LC-ωPBE-D3(BJ)": 150.2, "ωB97M-V in C-PCM": 152.2}, {"member": "Ge(GeH₃)(OH)₂–GeH₃", "ωB97M-V": 124.0, "PBE0-D3(BJ)": 122.7, "r²SCAN-D4": 123.7, "LC-ωPBE-D3(BJ)": 141.3, "ωB97M-V in C-PCM": 126.6}], "agreement": {"margin": 4.0, "all methods": {"on_each_member's_sign": {"agree": 2, "disagree": 0}, "on_each_pair's_order": {"agree": 1, "disagree": 0}}, "PBE0-D3(BJ) against ωB97M-V": {"on_each_member's_sign": {"agree": 2, "disagree": 0}, "on_each_pair's_order": {"agree": 1, "disagree": 0}, "mean_difference": 0.45, "mean_absolute_difference_as_percent_of_the_mean_size": 1.3, "mean_absolute_difference_in_changes_between_members_as_percent_of_their_mean_size": 19.8}, "r²SCAN-D4 against ωB97M-V": {"on_each_member's_sign": {"agree": 2, "disagree": 0}, "on_each_pair's_order": {"agree": 1, "disagree": 0}, "mean_difference": 0.75, "mean_absolute_difference_as_percent_of_the_mean_size": 0.8, "mean_absolute_difference_in_changes_between_members_as_percent_of_their_mean_size": 11.9}, "LC-ωPBE-D3(BJ) against ωB97M-V": {"on_each_member's_sign": {"agree": 2, "disagree": 0}, "on_each_pair's_order": {"agree": 1, "disagree": 0}, "mean_difference": 12.9, "mean_absolute_difference_as_percent_of_the_mean_size": 9.7, "mean_absolute_difference_in_changes_between_members_as_percent_of_their_mean_size": 49.7}, "ωB97M-V in C-PCM against ωB97M-V": {"on_each_member's_sign": {"agree": 2, "disagree": 0}, "on_each_pair's_order": {"agree": 1, "disagree": 0}, "mean_difference": 6.55, "mean_absolute_difference_as_percent_of_the_mean_size": 4.9, "mean_absolute_difference_in_changes_between_members_as_percent_of_their_mean_size": 44.6}}}, {"quantity": "the free energy of the whole reaction with the neutral reagent, between separate molecules with no explicit water at 25 °C, in kJ/mol", "methods_and_checks": ["Each cluster is a free molecule, whose name gives the bond that breaks after a dash, or as atoms 1 and 2 of its SMILES, and one step's rate isn't a film's etch rate. The functionals' values are def2-TZVPD single points by PySCF 2.15.1, in SMD water unless another continuum is named, on B3LYP-D4's structures, which a learned potential proposed, and with B3LYP-D4's vibrations. Any CCSD(T) is Psi4 1.11's DLPNO, with MP2's correction to the basis limit and ωB97M-V's solvation. The separate reactants are the cluster alone, and the etchant with its waters, each at 1 mol/L but for water, which is pure.", "Against eight measured equilibria, ωB97M-V's net reactions are 28 kJ/mol (109%) too favourable for the four in which HF replaces a borate's OH, and 6 (47%) off on average for the rest."], "members": [{"member": "GeH₂(GeH₃)–GeH₃", "ωB97M-V": -45.0, "PBE0-D3(BJ)": -36.9, "r²SCAN-D4": -41.3, "LC-ωPBE-D3(BJ)": -38.8, "CCSD(T)": -39.1, "ωB97M-V in C-PCM": -38.0}, {"member": "Ge(GeH₃)(OH)₂–GeH₃", "ωB97M-V": -62.5, "PBE0-D3(BJ)": -56.0, "r²SCAN-D4": -63.3, "LC-ωPBE-D3(BJ)": -55.9, "CCSD(T)": -57.6, "ωB97M-V in C-PCM": -59.6}], "agreement": {"margin": 4.0, "all methods": {"on_each_member's_sign": {"agree": 2, "disagree": 0}, "on_each_pair's_order": {"agree": 1, "disagree": 0}}, "PBE0-D3(BJ) against ωB97M-V": {"on_each_member's_sign": {"agree": 2, "disagree": 0}, "on_each_pair's_order": {"agree": 1, "disagree": 0}, "mean_difference": 7.3, "mean_absolute_difference_as_percent_of_the_mean_size": 13.6, "mean_absolute_difference_in_changes_between_members_as_percent_of_their_mean_size": 9.1}, "r²SCAN-D4 against ωB97M-V": {"on_each_member's_sign": {"agree": 2, "disagree": 0}, "on_each_pair's_order": {"agree": 1, "disagree": 0}, "mean_difference": 1.45, "mean_absolute_difference_as_percent_of_the_mean_size": 4.2, "mean_absolute_difference_in_changes_between_members_as_percent_of_their_mean_size": 25.7}, "LC-ωPBE-D3(BJ) against ωB97M-V": {"on_each_member's_sign": {"agree": 2, "disagree": 0}, "on_each_pair's_order": {"agree": 1, "disagree": 0}, "mean_difference": 6.4, "mean_absolute_difference_as_percent_of_the_mean_size": 11.9, "mean_absolute_difference_in_changes_between_members_as_percent_of_their_mean_size": 2.3}, "CCSD(T) against ωB97M-V": {"on_each_member's_sign": {"agree": 2, "disagree": 0}, "on_each_pair's_order": {"agree": 1, "disagree": 0}, "mean_difference": 5.4, "mean_absolute_difference_as_percent_of_the_mean_size": 10.0, "mean_absolute_difference_in_changes_between_members_as_percent_of_their_mean_size": 5.7}, "ωB97M-V in C-PCM against ωB97M-V": {"on_each_member's_sign": {"agree": 2, "disagree": 0}, "on_each_pair's_order": {"agree": 1, "disagree": 0}, "mean_difference": 4.95, "mean_absolute_difference_as_percent_of_the_mean_size": 9.2, "mean_absolute_difference_in_changes_between_members_as_percent_of_their_mean_size": 23.4}}}]}